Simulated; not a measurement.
{"property": "capture of carriers at a defect's level", "host": "4H-SiC", "formula": "SiC", "space_group": "P6_3mc", "defect": "P on a site of Si next to an interstitial C", "symbol": "P_Si–C_i", "level": "(+3/+2)", "lies_on": "the quasi-cubic site of Si", "series": ["Capture at the levels of P_Si–C_i in 4H-SiC", "Capture at the (+3/+2) level of P_Si in 4H-SiC, alone and with a neighbouring defect", "Capture at the (+3/+2) level of C_i in 4H-SiC, alone and with a neighbouring defect"], "method": "Every value is calculated by DFT, and not measured, in our plane-wave PAW DFT code. Each is under its method's name: the screened hybrid HSE06; DD-r²SCAN, which is r²SCAN with a share of 1/ε∞ = 0.151 of unscreened exact exchange; the middle-range hybrid HISS; or plain r²SCAN, whose gap is too narrow. The cell has 160 sites, on r²SCAN's lattice, with a shifted 2×2×2 k-mesh and smooth cutoffs centred on 390 eV (HSE06, DD-r²SCAN, HISS and r²SCAN). Each charge's start came from a search of many sites, shapes and spins in r²SCAN and HSE06, on an earlier build. HSE06 relaxed those starts. To find two states that a downhill path joins, one charge's structure is then given the other charge and relaxed. Each method relaxed both states at those spins, and followed each along the line through the minima, with closed shells kept unpolarised. Lower electronic states were searched for at both minima's structures, and not at the other points. The points take a looser SCF tolerance than the default, which moved a test's energy by under 0.2 meV. Where the carrier leaves its orbital on the defect, the difference of the two curves is extended as a straight line. Levels have Kumagai and Oba's correction (Phys. Rev. B 89, 195205), and count from that method's own band edges. The ions beyond the cell are added, as a second vibration that a point charge displaces, to the relaxation energies, Huang–Rhys factors, light, barriers and cross-sections. Cross-sections follow Alkauskas, Yan and Van de Walle (Phys. Rev. B 90, 075202), on each method's anharmonic curves. All take HSE06's electron–phonon coupling with the bands within 26 meV of the edge, uncorrected for the cell's charge, and a point charge's Sommerfeld factor at HSE06's harmonic mean mass. That analysis is by our own code. There is no spin–orbit coupling, dispersion term, vibrational entropy or narrowing of the gap by vibrations.", "lab_check": {"result": "This kind missed most of the marks that were set before it was compared with measurements. Only its levels passed. The figures are HSE06's, mostly for Si, Ge and GaN, and no gate oxide or silicon nitride was checked.", "levels": "Passed in HSE06 and DD-r²SCAN, and missed in the other two. 55 of 57 were found, and missed by 0.13 eV on average (10% of the gap), and by up to 0.67. DD-r²SCAN's missed by 0.13, HISS's by 0.18 and r²SCAN's by 0.28. Differences within a host missed by 0.14 eV, which is 90% of their mean size, though those over 0.2 eV had the right sign in 93% of pairs. The only three in oxides (Ga₂O₃ and ZnO) were all about 0.4 eV too shallow (34 to 71% of their depth). HSE06's gaps of GaN and AlN are 8% too narrow, and the other hybrids' 5 to 16% too wide. Oxides' gaps may be further off.", "relaxation_energies": "Missed. 20 were too large by 0.17 eV on average (53% of the measured mean), as an offset and not a factor, and the other hybrids' were larger still. In GaN about 0.07 eV of that comes from how the measured ones are defined. Changes within a host were good to 28%, and those over 0.1 eV had the right sign in 96% of pairs. Ten phonon energies were 37% too low, largely as they leave out the ions beyond the cell.", "light": "Missed. All 16 energies were too low, by 0.45 eV on average (17%; DD-r²SCAN's missed by 12% and HISS's by 11%) and by up to 1.3 in ZnO, though changes over 0.2 eV within a host all had the right sign. Ten widths in GaN were within 11% on average, but their order was unreliable.", "cross_sections": "Missed badly. 30 of 44 got a value. The 16 that release under three times their relaxation energy were off by a median factor of 10, and by up to 10⁵. The other 14 were off by a median factor of about 6,000, and by up to 10¹⁰ or more, nearly all too low, as were all 7 at attractive centres.", "barriers": "Missed. The cross-sections' own had a value for only 11, which missed by 0.02 eV on average, or as much as their size. Of the 16 classical barriers on the curves, 8 were under 0.1 eV, and the rest were 0.12 to 2.3 eV. So a high barrier or a small cross-section here doesn't show that the real capture is slow."}, "known_error": "A random sample, of 69 levels of 25 defects, was repeated in HSE06 in a cell about twice as large, at one k-point. In gaps over 2 eV the levels moved by 0.3% of the gap on average, the relaxation energies by 1.5% of their mean and the barriers by 5% of theirs. In narrower gaps those were 1.3%, 7% and 27%, the last mostly in a few cases. Cross-sections typically moved under twofold, but at worst by over 10⁵ (in Ge). By the later, fuller set of those repeats, about one in nine distances between the minima, and one in seven Huang–Rhys factors, moved by 10% or more. Searching 26 crossings in all coordinates changed their barriers by about 20% of their mean, and lowered 5 by over 0.1 eV. In a small cell, VASP's HSE06 repeated 172 sums of the two relaxation energies to 0.3% of their mean in the wider gaps, and to 0.5% in the narrower. In one more it ended in another electronic state, and was 55% higher. A barrier that rests on an extended curve is rough. Searching 61 defects again, with three times the random moves, found a lower state at 7 of their 183 stable charges (4%).", "definitions": "Q is the mass-weighted distance along the straight line from the higher charge's minimum (x = 0) to the lower's (x = 1). A charge's relaxation energy is its energy at the other's structure above its own minimum. Its phonon energy is from the cell's curvature along Q about that minimum, and its Huang–Rhys factor counts the phonons in its relaxation. A barrier on the curves is the least classical energy at which the two states meet, with the carrier at its band's edge. Tunnelling or a crossing off the line can make a real activation energy far lower, and a repulsive centre's field adds to it. Marcus's is (released − λ)²/4λ, for the mean relaxation energy λ, where the two are within twofold. A capture is inverted if it releases more than the final charge's relaxation energy. Light's energies are vertical ones, between the level and that band's edge. They're given where they lie in the gap and both charges keep the carrier on the defect, and don't show that it glows. A width is at half height, for a Gaussian. It takes one vibration along the line for all those in the cell, and so is narrower than they would give wherever soft and stiff ones both take part. A cross-section is for direct capture by many phonons alone, into one final structure, and is the coefficient over √(3kT/m), with the density-of-states mass. It leaves out capture through excited or hydrogen-like states, other vibrations, Auger capture and light, so a real one can be far larger. The carrier is taken to be in its band, though many oxides trap holes by themselves. A host's atom between the sites, with an empty site beside it, has sometimes just swung aside by about 1 Å, with its bonds whole. A small v is a vacancy.", "notes_with_values_in_HSE06_unless_they_name_another_method": ["Some of these results are doubtful; see the notes after them."], "band_gap_eV": {"HSE06": 3.14, "DD-r²SCAN": 3.5, "HISS": 3.68, "r²SCAN": 2.61}, "level_above_valence_band_eV": {"HSE06": 0.18, "DD-r²SCAN": 0.23, "HISS": 0.3, "r²SCAN": -0.15}, "distance_between_the_minima_u½Å": {"HSE06": 0.93, "DD-r²SCAN": 0.79, "HISS": 0.88, "r²SCAN": 0.72}, "longest_move_of_an_atom_Å": {"HSE06": 0.07, "DD-r²SCAN": 0.07, "HISS": 0.08, "r²SCAN": 0.06}, "part_of_each_relaxation_energy_from_ions_beyond_the_cell_eV": 0.09, "states": [{"charge": 3, "net_spin_μB": 0, "structure_in_HSE06": "One P lies 0.34 Å from a 4-fold site of Si, with 4 C at 1.77 to 1.79 Å. One C lies 0.63 Å from a 4-fold site of C, with 1 C at 1.26 Å and 2 Si at 1.90 Å. Those two atoms are 2.67 Å apart. Of the host's other atoms, these have drawn apart: Si–C from 1.89 to 2.63 Å and Si–C from 1.89 to 2.63 Å.", "relaxation_energy_eV": {"HSE06": 0.44, "DD-r²SCAN": 0.41, "HISS": 0.47, "r²SCAN": 0.35}, "phonon_energy_meV": {"HSE06": 59, "DD-r²SCAN": 66, "HISS": 64, "r²SCAN": 65}, "Huang_Rhys_factor": {"HSE06": 6.8, "DD-r²SCAN": 5.6, "HISS": 6.7, "r²SCAN": 4.7}}, {"charge": 2, "net_spin_μB": 1, "structure_in_HSE06": "One P lies 0.30 Å from a 4-fold site of Si, with 4 C at 1.76 to 1.80 Å. One C lies 0.66 Å from a 4-fold site of C, with 1 C at 1.31 Å, 1 P at 1.76 Å and 1 Si at 1.88 Å. Those two atoms are 1.76 Å apart. Of the host's other atoms, these have drawn apart: Si–C from 1.89 to 2.53 Å.", "relaxation_energy_eV": {"HSE06": 0.46, "DD-r²SCAN": 0.46, "HISS": 0.56, "r²SCAN": 0.38}, "phonon_energy_meV": {"HSE06": 63, "DD-r²SCAN": 72, "HISS": 73, "r²SCAN": 69}, "Huang_Rhys_factor": {"HSE06": 6.8, "DD-r²SCAN": 5.9, "HISS": 7.1, "r²SCAN": 5.0}}], "electron_capture": {"reaction": "P_Si–C_i(+3) + e⁻ → P_Si–C_i(+2)", "centre": "attractive", "energy_released_eV": {"HSE06": 2.96, "DD-r²SCAN": 3.27, "HISS": 3.38, "r²SCAN": 2.76}, "barrier_rests_on_an_extended_curve_in": "HSE06, DD-r²SCAN, HISS and r²SCAN", "barrier_on_the_curves_eV": {"HSE06": "over 2.5", "DD-r²SCAN": "over 2.5", "HISS": "over 2.5", "r²SCAN": "over 2.5"}, "Marcus's_barrier_eV": {"HSE06": "over 2.5", "DD-r²SCAN": "over 2.5", "HISS": "over 2.5", "r²SCAN": "over 2.5"}, "emitted_light_eV": {"HSE06": 2.5, "DD-r²SCAN": 2.81, "HISS": 2.82, "r²SCAN": 2.38}, "its_width_at_0_K_eV": {"HSE06": 0.43, "DD-r²SCAN": 0.46, "HISS": 0.5, "r²SCAN": 0.42}, "doubts_on_the_cross_section": "In HSE06 the capture releases over three times its relaxation energy, where one vibration gives far too little, and other routes usually take over. An attractive centre often captures much faster through its hydrogen-like states.", "direct_multiphonon_cross_section_at_300_K_cm²": {"HSE06": "under 1e-24", "DD-r²SCAN": "under 1e-24", "HISS": "under 1e-24", "r²SCAN": "under 1e-24"}, "in_HSE06": {"coupling_eV_per_u½Å": 0.049, "coupling_taken_at": "P_Si–C_i(+2)", "Sommerfeld_factor_at_300_K": 28.0}}, "hole_capture": {"reaction": "P_Si–C_i(+2) + h⁺ → P_Si–C_i(+3)", "centre": "repulsive", "energy_released_eV": {"HSE06": 0.18, "DD-r²SCAN": 0.23, "HISS": 0.3, "r²SCAN": -0.15}, "barrier_on_the_curves_eV": {"HSE06": 0.04, "DD-r²SCAN": 0.02, "HISS": 0.02}, "Marcus's_barrier_eV": {"HSE06": 0.04, "DD-r²SCAN": 0.02, "HISS": 0.02, "r²SCAN": 0.18}, "absorbed_light_that_frees_the_carrier_eV": {"HSE06": 0.64, "DD-r²SCAN": 0.69, "HISS": 0.86, "r²SCAN": 0.23}, "doubts_on_the_cross_section": "A point charge overstates the repulsion of so heavy or weakly screened a carrier.", "direct_multiphonon_cross_section_at_300_K_cm²": {"HSE06": 9.6e-22, "DD-r²SCAN": 1.6e-21, "HISS": 2.1e-21, "r²SCAN": "under 1e-24"}, "its_range_among_the_hybrids_in_decades": 0.3, "in_HSE06": {"coupling_eV_per_u½Å": 0.008, "coupling_taken_at": "P_Si–C_i(+3)", "Sommerfeld_factor_at_300_K": 2.2e-05, "coefficient_at_300_K_cm³_per_s": 8.8e-15, "cross_section_cm²": {"150 K": 3.6e-23, "450 K": 4.5e-21}, "its_activation_energy_near_300_K_eV": 0.11}}, "agreement_between_methods": {"the_level_lies": {"in the gap's lower half": "HSE06, DD-r²SCAN and HISS", "outside the gap": "r²SCAN"}, "the_lower_barrier_on_the_curves_is": {"the hole's": "HSE06, DD-r²SCAN, HISS and r²SCAN"}, "the_electron's_capture_is": {"inverted": "HSE06, DD-r²SCAN, HISS and r²SCAN"}, "the_hole's_capture_is": {"not inverted": "HSE06, DD-r²SCAN, HISS and r²SCAN"}, "range_of_λ_among_the_hybrids_as_percent_of_its_mean": 17}, "atoms_in_HSE06": {"orbital_that_takes_the_carrier": "By Löwdin's projections at x = 0.5 and one k-point, which can make like atoms differ, it has 51% on C1 (mostly p), 9% on C2 (mostly p) and 6% on P1 (mostly p), and 5% on the half of the atoms that is furthest from the defect.", "bonds_and_near_distances_that_change_most_Å_from_+3_to_+2": ["Si3–C2 1.986 → 1.879", "Si1–C1 1.899 → 1.839", "Si2–C1 1.899 → 1.850", "C1–C2 1.259 → 1.306", "Si5–C7 1.908 → 1.872", "Si4–C6 1.903 → 1.870"], "columns": "atom | place at x = 0, in Å from the defect's middle | move to x = 1, in Å | moments at x = 0 and 1, in μB | Bader charges likewise", "nearest_atoms": ["C1 | -0.25 -0.14 1.30 | 0.00 0.01 0.03 | 0.00 0.42 | -0.91 -1.19", "P1 | 0.25 0.14 -1.30 | 0.00 0.03 0.05 | 0.00 0.06 | 2.73 2.70", "C2 | 0.55 0.32 0.45 | 0.07 0.01 0.02 | 0.00 0.12 | -1.00 -1.23", "C3 | 1.72 -0.77 -1.67 | 0.00 0.01 0.01 | 0.00 0.00 | -2.60 -2.59", "C4 | 0.19 1.87 -1.67 | 0.00 0.02 -0.01 | 0.00 0.01 | -2.60 -2.62", "C5 | -1.28 -0.74 -1.59 | 0.00 0.01 0.02 | 0.00 0.00 | -2.58 -2.57", "Si1 | -1.63 1.10 1.70 | 0.01 -0.05 -0.04 | 0.00 0.04 | 2.87 2.88", "Si2 | 0.14 -1.96 1.70 | -0.01 0.06 0.01 | 0.00 0.04 | 2.87 2.88", "Si3 | 1.95 1.13 1.59 | 0.00 -0.04 -0.05 | 0.00 0.04 | 2.84 2.88", "C6 | -2.95 0.09 0.92 | -0.05 0.00 0.00 | 0.00 0.03 | -2.81 -2.85", "C7 | 3.30 0.09 0.90 | 0.06 0.00 0.00 | 0.00 0.02 | -2.82 -2.86", "Si4 | -4.50 1.00 1.55 | -0.02 0.00 0.00 | 0.00 0.01 | 2.86 2.87", "Si5 | 4.84 1.00 1.55 | 0.02 -0.01 0.00 | 0.00 0.01 | 2.85 2.87"]}, "curves_in_HSE06": {"columns": "x | Q in u½Å | the cell's energy in eV above its own minimum, of P_Si–C_i(+3) | of P_Si–C_i(+2). Brackets mark a point that the curve leaves out, as one charge's electrons are changing their state there or before it, and a dash one that wasn't obtained.", "points": ["-2.70 | -2.50 | 2.598 | –", "-1.98 | -1.83 | 1.400 | (3.018)", "-1.30 | -1.20 | 0.600 | (1.836)", "-0.63 | -0.58 | 0.140 | 0.955", "0.00 | 0.00 | 0.000 | 0.376", "0.25 | 0.23 | 0.022 | 0.215", "0.50 | 0.46 | 0.089 | 0.097", "0.75 | 0.69 | 0.200 | 0.025", "1.00 | 0.93 | 0.356 | 0.000", "1.60 | 1.48 | 0.906 | 0.148", "2.20 | 2.03 | 1.706 | 0.611", "2.79 | 2.58 | (2.725) | 1.411", "3.40 | 3.15 | (3.967) | 2.613"]}, "host_crystal": {"primitive_cell_Å": ["3.0779 0.0000 0.0000", "-1.5390 2.6655 0.0000", "0.0000 0.0000 10.0772"], "supercell_matrix": [[0, 4, 0], [2, -1, -1], [-5, -2, 0]], "nearest_image_Å": 12.3, "means_over_directions_in_r²SCAN": {"optical_permittivity": 6.64, "static_permittivity": 10.0, "mean_longitudinal_optical_phonon_meV": 121}, "masses_of_one_band_and_valley_in_HSE06": {"electron": {"density_of_states": 0.35, "harmonic_mean": 0.34}, "hole": {"density_of_states": 1.6, "harmonic_mean": 0.68}}}, "notes_on_the_results": {"notes_with_values_in_HSE06_unless_they_name_another_method": ["This P_Si–C_i(+3) lies 0.03 eV above the lowest that was found at that charge, which lies on the hexagonal site of Si. The level between the two charges' lowest states, which needs a change of site, is at 0.21 eV from the valence band's edge.", "In the search for starts this pair at +3 and +2 lay above its separated parts at every Fermi level, so there it isn't bound, and would last only while they can't move.", "In r²SCAN the level lies outside the gap, so one of the two charges would give up its carrier to a band."]}, "run_times": ["HSE06 relaxation and search for lower electronic states in our DFT code, 3 runs (161 atoms): 26 to 33 s each on one H100.", "HSE06 in our DFT code: both charges' relaxations, the points of both curves, and the searches for lower electronic states (161 atoms): 170 s on one H100.", "HSE06 relaxation of the perfect supercell, and band edges in the primitive cell, in our DFT code (160 atoms): 12 s on one H200.", "HSE06 electron–phonon couplings with the band edges in our DFT code (161 atoms): 117 s on one H100.", "DD-r²SCAN in our DFT code: both charges' relaxations, the points of both curves, and the searches for lower electronic states (161 atoms): 216 s on one H100.", "DD-r²SCAN relaxation of the perfect supercell, and band edges in the primitive cell, in our DFT code (160 atoms): 15 s on one H100.", "HISS in our DFT code: both charges' relaxations, the points of both curves, and the searches for lower electronic states (161 atoms): 226 s on one H100.", "HISS relaxation of the perfect supercell, and band edges in the primitive cell, in our DFT code (160 atoms): 33 s on one H200.", "r²SCAN in our DFT code: both charges' relaxations, the points of both curves, and the searches for lower electronic states (161 atoms): 902 s on 32 vCPUs (AMD EPYC 9755).", "r²SCAN relaxation of the perfect supercell, and band edges in the primitive cell, in our DFT code (160 atoms): 17 s on 32 vCPUs (AMD EPYC)."]}